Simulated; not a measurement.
{"formula": "La2Rh2Al", "space_group": "Immm", "property": "optical response and colour of a metal", "method": {"name": "r²SCAN", "program": "dft", "known_error": "In our tests on 21 metals, its reflectance near 633 nm missed the measured one by 4 percentage points in the median, but by 19 to 28 in copper, TiN and AuAl₂, and in an earlier test by 38 in VN."}, "notes": ["The spectrum is that of independent particles, without local fields or spin–orbit coupling. The free electrons' damping isn't calculated, but taken as 0.1 eV. The transitions between bands are smeared by 0.1 eV, and their lifetimes, which would smooth peaks and dips, are left out.", "A reflectance is a flat surface's at normal incidence, and the colour is that of its mirror reflection in daylight. They and ε are means over polarisations. The film is free-standing and has that mean ε, and the sunlight is AM1.5G. The sphere is far smaller than the wavelength, and a value for a range is a mean over photon energy. The dip is the lowest clear local minimum from 390 to 750 nm, and its place is only rough.", "r²SCAN misplaces the f levels of La, so the transitions from or to them are unreliable.", "The lowest plasmon is taken as the first energy at which ε₁ rises through zero with an ε₂ under 2, or under 5 if that zero is sharp. The strongest peak of energy loss can lie far higher. Over 8 eV ε₁ often grazes zero, so the plasmon can be many eV wide, and another zero could have counted. Its energy hasn't been tested against measurement."], "caution": "The crystal's structure or ground state is in some doubt; see the notes after the results.", "values": {"unscreened_plasma_energy_of_free_electrons_eV": 3.48, "least_unscreened_plasma_energy_over_polarisations_eV": 2.56, "polarisation_of_plasmon_and_onset": "along a", "lowest_plasmon_eV": 12.05, "interband_onset_eV": null, "reflectance_percent": {"450 nm": 50, "550 nm": 47, "633 nm": 48, "650 nm": 49}, "permittivity_at_633_nm": {"ε1": 2.5, "ε2": 15}, "dip_in_reflectance": {"wavelength_nm": 480, "reflectance_percent": 46}, "interband_ε2": {"0.5 eV": 62, "0.75 eV": 45, "1 eV": 32, "1.25 eV": 25, "1.5 eV": 20, "2 eV": 15, "3 eV": 18, "5 eV": 6.7}, "colour_CIELAB": {"L*": 74, "a*": 2, "b*": -2, "C*": 3}, "sunlight_absorbed_by_an_opaque_piece_percent": 44, "daylight_through_a_10_nm_film_percent": 28, "width_of_hyperbolic_range_eV": 0.0, "absorption_of_a_small_sphere_in_water_um2_per_um3": {"400 to 700 nm": 14, "700 to 1350 nm": 5.9}, "mean_interband_ε2_from_800_to_2500_nm": 35}, "structure": {"cell": {"a": 4.241, "b": 5.964, "c": 8.817}, "sites": [["La", "4i", 0, 0, 0.3022], ["Rh", "4g", 0, 0.2468, 0], ["Al", "2b", 0, 0.5, 0.5]], "relaxed_in": "r²SCAN", "starting_structure": "a calculated one from the Alexandria database"}, "ground_state": {"method": "r²SCAN", "program": "dft", "energy_above_hull_meV_per_atom": 28, "magnetic_order": "none"}, "notes_on_the_results": {"notes": ["The free electrons' plasma energy is 3.48 eV (4.4 along a, 3.3 along b and 2.6 along c). The plasmon is given for light polarised along a, where the crystal conducts best. That polarisation's ε₁ first rises through zero at 2.17 eV, but with an ε₂ of 13 that is too damped to count as a plasmon. The lowest zero that is sharp, or has little loss, is the plasmon at 12.05 eV.", "Up to 8 eV, the mean ε₂ of the transitions between bands has a local peak of 19 at 2.9 eV. For light polarised along a, the ε₂ of the transitions between bands is already over 1 at 0.3 eV, the lowest energy that is looked at, so no onset is given. A clear window, in which it stays under 1 just above the plasmon, is looked for only where the plasmon lies under 5 eV.", "At 633 nm, by axis, ε is −2.8 + 13i along a, 2.7 + 17i along b and 7.5 + 15i along c. Depending on the polarisation, it reflects 51% along a, 49% along b and 44% along c, a contrast of 7 points.", "The absorption of a small sphere of it in water has no strong, clear peak between 0.5 and 5 eV, but rises to 82 μm² per μm³ by 5 eV. The sphere's plasmon needs ε₁ near −3.5 and a small ε₂.", "From 0.77 eV to 2.16 eV, ε₁ is negative for one polarisation and positive for another, and that is the widest of several such stretches. But to count as hyperbolic it has to be larger in size than ε₂ in both, and no such range is 0.05 eV wide. Within that stretch it comes nearest at 1.82 eV, where ε is −5.1 + 13i along a, 0.50 + 19i along b and 5.8 + 15i along c.", "The remaining notes are on the crystal's structure and ground state.", "Another structure of this formula, one from Alexandria in space group C2/c, lies 26 meV per atom below the crystal."]}, "run_times": {"this_property": ["r²SCAN single point with independent-particle optics (5 atoms, 576 k-points, 288-point k-mesh for the optics, 97 bands, k·p interpolation between the k-points): 1.9 min on 4 vCPUs (Intel Xeon)."]}}